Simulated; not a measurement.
{"formula": "Ni9Sn2Sb", "space_group": "P4/mmm", "property": "orbital make-up of the electronic states", "method": {"name": "r²SCAN, with Löwdin's projections of the states", "program": "our DFT code", "known_error": "In our tests on 61 crystals, our DFT code and VASP agreed within 0.05 eV on a centre and 1 point on a share nine times in ten, but another choice of orbitals often changes a share by 10 to 60% of itself, and typically moves a centre by 0.1 eV, or by 0.3 for an early metal's d and 0.7 for a metal's p."}, "notes": ["Our DFT code projects the states on free atoms' orbitals, made orthogonal by Löwdin's method, and our own script averages over energy, so counts and shares are approximate.", "A shell's centre is the mean energy of the middle 80% of its filled states, over all its element's atoms, and its marks are the means around their 10% and 90% points. Its count includes its share of the bonds, so a formally empty shell has one too.", "Energies are from the Fermi level, and states are counted down to −12 eV, or −17 for Sn 5s, Sn 5p, Sb 5s and Sb 5p. A shell may have gaps between its marks, so its centre is a mean and needn't be a level. Weight in a distant band can pull a mark far out, and the centre too.", "Densities of states are of both spins, and are converged to about 5%, except beside narrow peaks and in dips. Those at the Fermi level are averaged over about 0.1 eV, so beside a steep edge they take in its tail.", "The rest of the states lies in shells that aren't named, such as most elements' outer s, or in no orbital, as between the atoms. Most metals' empty p shells aren't projected on, so their neighbours' counts and shares take in part of that weight.", "These states are calculated without spin–orbit coupling, which would split Sb 5p and Sn 5p."], "values": {"filled_shells": {"Ni 3d": {"electrons_per_atom": 8.9, "centre_eV": -1.95, "lower_mark_eV": -3.7, "upper_mark_eV": -0.8}, "Sn 5s": {"electrons_per_atom": 1.5, "centre_eV": -8.72, "lower_mark_eV": -10.8, "upper_mark_eV": -3.2}, "Sn 5p": {"electrons_per_atom": 2.9, "centre_eV": -4.7, "lower_mark_eV": -7.4, "upper_mark_eV": -2.2}, "Sb 5s": {"electrons_per_atom": 1.6, "centre_eV": -11.06, "lower_mark_eV": -12.8, "upper_mark_eV": -4.3}, "Sb 5p": {"electrons_per_atom": 3.5, "centre_eV": -5.53, "lower_mark_eV": -7.7, "upper_mark_eV": -2.7}}, "states_at_the_fermi_level_per_eV_per_atom": 0.32, "mean_states_per_eV_per_atom_in_ranges_from_the_fermi_level": {"−1.5 to 0 eV": 1.97, "−0.3 to 0 eV": 0.39, "0 to 0.3 eV": 0.58, "0 to 1.5 eV": 0.46}, "shares_at_the_fermi_level_percent": {"Ni 3d": 80, "Sn 5p": 8, "Sb 5p": 7, "the rest": 4}, "states_at_the_fermi_level_per_eV_per_atom_of_its_element": {"Ni 3d": 0.34, "Sn 5s": 0.003, "Sn 5p": 0.15, "Sb 5s": 0.006, "Sb 5p": 0.27}}, "structure": {"cell": {"a": 3.688, "c": 11.066}, "sites": [["Ni", "1a", 0, 0, 0], ["Ni", "2e", 0, 0.5, 0.5], ["Ni", "2g", 0, 0, 0.3319], ["Ni", "4i", 0, 0.5, 0.1653], ["Sn", "2h", 0.5, 0.5, 0.3342], ["Sb", "1c", 0.5, 0.5, 0]], "relaxed_in": "r²SCAN", "starting_structure": "a calculated one from the Alexandria database"}, "ground_state": {"method": "r²SCAN", "program": "our DFT code", "energy_above_hull_meV_per_atom": 7, "magnetic_order": "none"}, "notes_on_the_results": {"notes": ["Within 1.5 eV of the Fermi level the density of states, per eV and atom and averaged over about 0.1 eV, is highest (4.34) at −1.35 eV. It stays above half of that from −1.63 to −0.88 eV, which reaches beyond those 1.5 eV. Within 1.5 eV of the Fermi level it is lowest (0.27) at the upper end of that range."]}, "run_times": {"this_property": ["Our DFT code, r²SCAN single point with density of states (12 atoms, 400 k-points, 1,944-point k-mesh for the density of states): 24 s on 16 vCPUs (AMD EPYC)."]}}